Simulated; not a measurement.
{"formula": "Sc4CoCu2", "space_group": "Cmmm", "property": "magnetic moments under pressure", "method": {"name": "r²SCAN, from cells of slightly less and more volume with the shape and atoms relaxed, at 0 K", "program": "dft", "known_error": "In our tests of r²SCAN on three strongly magnetic metals, the net moment's fall with pressure was within 12% of the measured one in two of them, but three times too small in YFe₂, and in 29 crystals whose d ln m/d ln V was 1 or more, another meta-GGA found no magnetic order in half, and typically differed by a factor of two in the rest."}, "notes": ["The remaining notes are on the crystal's structure and ground state.", "r²SCAN puts the magnetic metals Cr, Fe and Co too low in energy beside many of their compounds, so one that has been made can seem unstable, most of all where that element is among its competing phases.", "r²SCAN can give a metal moments that are too large, or that the real one lacks, and can choose the wrong order."], "structure": {"cell": {"a": 6.426, "b": 9.056, "c": 4.426}, "sites": [["Sc", "4e", 0.25, 0.25, 0], ["Sc", "4h", 0.2506, 0, 0.5], ["Co", "2a", 0, 0, 0], ["Cu", "4j", 0, 0.2333, 0.5]], "relaxed_in": "r²SCAN", "starting_structure": "a calculated one from the Alexandria database"}, "values": {"log_moment_slope_with_log_volume": 1.86, "hydrostatic_bulk_modulus_GPa": 80.4}, "ground_state": {"method": "r²SCAN", "program": "dft", "energy_above_hull_meV_per_atom": 91, "magnetic_order": "antiferromagnetic"}, "notes_on_the_results": {"notes": ["With 2% less and more volume (steps of 0.02 in ln V), and the shape and atoms relaxed, in the same magnetic order, the pressure changes by +1.67 and −1.54 GPa, which is a bulk modulus of 80.4 GPa. Each 1% of volume changes a by 0.32%, b by 0.35% and c by 0.33%.", "The integral of the spin density's size, which is 0.33 μB per atom, changes by −3.81% when squeezed and by +3.62% when stretched, so d ln m/d ln V is 1.86."]}, "run_times": {"this_property": ["r²SCAN relaxation in a fixed cell, 8 runs (14 atoms, 360 k-points, spin-polarised): from 23 s (2 steps) to 1.8 min (3 steps) on 16 vCPUs, summing to 8.9 min."]}}